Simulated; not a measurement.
{"formula": "Sn3O4", "space_group": "P2_1/c", "property": "a calculation that gave no result", "of": {"calculation": "a search for hops corrected by DFT", "settings": {"ion": "O", "by": "vacancy", "directions": 3}}, "method": {"name": "a search for hops corrected by DFT, for the crystal as relaxed in r²SCAN+rVV10", "program": "UPET 0.3.1, and the DFT code"}, "notes": ["The remaining notes are on the crystal's structure and ground state.", "The gap in r²SCAN+rVV10 is typically 20 to 30% too narrow, by our tests."], "structure": {"cell": {"a": 8.142, "b": 4.843, "c": 5.751, "beta": 94.85}, "sites": [["Sn", "2a", 0, 0, 0], ["Sn", "4e", 0.3263, 0.0018, 0.7091], ["O", "4e", 0.0965, 0.1975, 0.7245], ["O", "4e", 0.2313, 0.6802, 0.5028]], "relaxed_in": "r²SCAN+rVV10", "starting_structure": "a calculated one from the Materials Cloud three-dimensional crystals database, as copied in the data set Massive Atomic Diversity"}, "ground_state": {"method": "r²SCAN+rVV10", "program": "dft", "energy_above_hull_meV_per_atom": 25, "magnetic_order": "none"}, "notes_on_the_results": {"notes": ["No barrier is given for O by vacancies in all three directions, since DFT didn't settle the saddle in 10 steps from the learned potential's structure. The search ran in the learned potential PET-MAD, in a supercell of 56 atoms that repeats every 9.7 Å, with the crystal's lattice held. The vacancy is made by removing O²⁻, against a uniform background charge. As the potential relaxes it in this supercell, without DFT, the vacancy is lowest at O2. It is 0.40 eV higher at O1. In r²SCAN+rVV10, O1 is the lowest, and O2 is 0.12 eV higher. As DFT relaxed O2, an atom moved 0.8 Å, so its energy may be another form's. Energies are counted from the vacancy's lowest form, and the potential's values, in the same supercell, are in brackets. Those values and all of the potential's other figures below come from structures that the potential relaxed and DFT didn't. The potential's figures are counted from its own lowest form, which it puts 0.40 eV below the one that is lowest in r²SCAN+rVV10. The vacancy's hop calculated in r²SCAN+rVV10 is one from O2 to O2, of 5.36 Å, with its saddle at 3.12 eV (2.52). DFT's steps broke off before they had settled the saddle at 3.12 eV, so that energy is only the last step's, and is no result. The potential's own energies, on structures that it relaxed and DFT didn't, give 2.52 eV in this supercell. Taken as they stand, DFT's give a path in all three directions at 3.12 eV. That figure comes from a run that broke down, so it is no result. The path also needs 3 other kinds of hop, with lower saddles, which only the potential calculated. The potential's own figures are also in doubt, since the top of a hop that may decide the barrier changes from 1.14 to 0.61 eV between supercells of 56 and 280 atoms. Within one search, any second potential only recalculates the energies, with no atom moved, and its figures aren't given here."]}, "run_times": {"this_calculation": ["The learned potential PET-MAD, relaxations and nudged elastic bands for a vacancy's hops, then single points of the smaller cell in PET-OMat (55 atoms, at least 17 paths, minima and saddles relaxed again with 279 atoms): 2.7 h on 16 vCPUs (Intel Xeon).", "The learned potential PET-MAD, finite-difference Hessian to precondition DFT's steps, 3 runs (55 atoms): 44 to 64 s each on 4 vCPUs (AMD EPYC), summing to 2.8 min.", "r²SCAN+rVV10 single point, 31 runs (55 atoms, 1 k-point, charged cell): 10 to 21 s each on 4 vCPUs (AMD EPYC), summing to 7.6 min.", "Together these used 44 vCPU-hours."]}}